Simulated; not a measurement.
{"formula": "CaNi(CO3)2", "space_group": "R-3", "property": "band gap", "method": {"name": "HSE06, without phonons or spin–orbit coupling", "program": "dft", "known_error": "In our tests on 44 magnetic insulators of 3d metals, HSE06 missed the measured gap, mostly an edge of absorption, by 0.7 eV on average, and was usually too wide."}, "notes": ["The least direct gap is taken within one spin.", "HSE06's band edges were sought on its k-mesh, at points where the ground state's bands lie at or near their edges, and where its own levels pointed to a narrower gap. So a place that symmetry doesn't fix is usually taken from those bands, and is only rough.", "Excitations within a partly filled d shell can absorb light far below this gap.", "Coordinates of k are in the reciprocal axes of the conventional cell.", "The remaining notes are on the crystal's structure and ground state.", "r²SCAN+U can choose the wrong magnetic order, or give one to a crystal that really has none."], "caution": "The crystal's structure or ground state is in some doubt; see the notes after the results.", "structure": {"cell": {"a": 4.787, "c": 15.904}, "sites": [["Ca", "3a", 0, 0, 0], ["Ni", "3b", 0, 0, 0.5], ["C", "6c", 0, 0, 0.2412], ["O", "18f", 0.0294, 0.282, 0.2428]], "relaxed_in": "r²SCAN+U (U = 2.4 eV on Ni)", "starting_structure": "a calculated one from the Alexandria database"}, "values": {"band_gap_eV": 5.26, "gap_type": "between opposite spins", "valence_top_at": "zone-boundary point k = (0.5, 0, 0.5)", "conduction_bottom_at": "zone-boundary point k = (0, 0.5, 1)", "least_direct_gap_eV": 5.71, "least_direct_gap_at": "near k = (0.12, 0.42, 0.82)", "sizes_of_the_largest_moments_within_atomic_spheres_μB": {"Ni": 1.75}}, "ground_state": {"method": "r²SCAN+U", "program": "dft", "energy_above_hull_meV_per_atom": 3, "band_gap_eV": 3.92, "magnetic_order": "ferromagnetic", "kind_of_order_is_decided_in_this_method": false}, "notes_on_the_results": {"notes": ["The valence top is in the majority spin, and the conduction bottom in the other.", "The remaining notes are on the crystal's structure and ground state.", "The magnetic order is undecided, since the lowest states are too close to rank with confidence.", "The gap depends on the order: in r²SCAN+U and on the same k-points, another state, with opposed spins and no net moment, has a gap that is 0.10 eV wider."]}, "run_times": {"this_property": ["HSE06 single point with band energies (10 atoms, 4×4×4 k-mesh, bands at 1 k-point, spin-polarised): 18 s on 16 vCPUs (AMD EPYC)."]}}